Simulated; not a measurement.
{"formula": "Fr2TlLuF6", "space_group": "Fm-3m", "property": "refractive index and optical absorption", "method": {"name": "r²SCAN by independent particles, moved to HSE06's gap, without excitons, local fields, phonons or spin–orbit coupling", "program": "dft", "known_error": "In our tests on 54 crystals with direct gaps over 1.2 eV, it missed the refractive index measured below the gap by 3% on average, while Abbe numbers were about a quarter too high, and absorption near the edge was often only half the measured."}, "notes": ["r²SCAN puts lutetium's filled 4f level too high, so it may form the valence top here or mix into it, where a real crystal's doesn't.", "The onsets share the error of HSE06's gap. In our tests on ten halides of Tl or Pb, HSE06 without spin–orbit coupling missed the measured gap by 0.3 eV on average, either way.", "In our tests on five halides of Tl or Pb, HSE06's gap with the coupling was 0.4 to 1.0 eV narrower than the measured one.", "The remaining notes are on the crystal's structure and ground state.", "Nearly all the compounds of Fr from which the hull is built are copies of like elements' compounds, so a missing competing phase is likelier than usual.", "Without spin–orbit coupling, the gap in r²SCAN of a halide of Tl or Pb is typically about 10% too narrow.", "With spin–orbit coupling a gap in r²SCAN is usually too narrow, so it needn't be nearer the real one than the gap without."], "caution": "Some of these results are doubtful; see the notes after them.", "structure": {"cell": {"a": 9.627}, "sites": [["Fr", "8c", 0.25, 0.25, 0.25], ["Tl", "4a", 0, 0, 0], ["Lu", "4b", 0.5, 0.5, 0.5], ["F", "24e", 0.2789, 0, 0]], "relaxed_in": "r²SCAN", "starting_structure": "a guess, made by putting other elements into another crystal's structure, with its cell estimated from like compounds, by learned potentials and a fit to DFT's volumes"}, "values": {"refractive_index_at_long_wavelengths": 1.63, "electronic_permittivity": 2.64, "refractive_index_at_589_nm": 1.64, "abbe_number": 49, "onset_of_direct_absorption_at_1_per_μm_eV": 6.32, "onset_above_band_gap_eV": 0.36, "onset_of_direct_absorption_at_10_per_μm_eV": 6.32, "direct_absorption_at_589_nm_per_μm": 0, "efficiency_of_an_ideal_solar_cell_0.5_μm_thick_by_direct_absorption_percent": 0.0}, "ground_state": {"method": "r²SCAN", "program": "dft", "energy_above_hull_meV_per_atom": 0, "magnetic_order": "none"}, "notes_on_the_results": {"notes": ["Every transition is moved up by 0.80 eV, which makes the least direct gap 6.32 eV, as in HSE06. The band gap in HSE06 is 5.97 eV, and without phonons nothing is absorbed between the two.", "The transition across r²SCAN's least direct gap, at L, is allowed: its Kane energy 2|p|²/m is 1.83 eV, as a mean over polarisations.", "Up to 13 eV, the mean ε₂, smoothed by 0.1 eV, has 6 peaks, of which the lowest in energy and the most prominent are 2.0 at 6.4 eV, 2.7 at 7.0 eV, 2.5 at 9.8 eV and 3.3 at 11.4 eV.", "Spin–orbit coupling, which is left out, narrows the least direct gap by 0.36 eV, and may move the onsets by as much."]}, "run_times": {"this_property": ["HSE06 single point with band energies (10 atoms, 3×3×3 k-mesh, bands at 4 k-points): 12 s on 16 vCPUs (Intel Xeon).", "r²SCAN single point with independent-particle optics, 2 runs (10 atoms, 4×4×4 k-mesh): 24 s (1 k-point for the optics, 33 empty bands) and 79 s (51 empty bands, k·p interpolation between the k-points) on 4 vCPUs (Intel Xeon).", "Together these used 10 vCPU-minutes."]}}